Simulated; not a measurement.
{"formula": "Pd4In3Sn", "space_group": "Im-3m", "property": "relaxed structure and formation energy", "method": {"name": "r²SCAN", "program": "dft", "known_error": "On alloys and other crystals with few anions or none in our tests, it missed measured formation enthalpies by 0.05 eV per atom and volumes by 1.5% on average. Its competing phases and elements may have used any of our builds. Put on one zero, their energies agreed within 0.13 meV per atom in nine of ten, but about one magnetic run in fifty ended in another state."}, "notes": ["A learned potential took the relaxation's first steps, and DFT finished it. No distortion of lower symmetry was looked for, except any that an order of spins or orbitals brings, so the crystal may be unstable against one.", "The values with spin–orbit coupling rest on a further run, with no atom moved. All the others leave it out.", "The hull is built from a list of measured and predicted phases of these elements, in the same method. Most of those were relaxed by a learned potential and then loosely by DFT, which in a few left the potential's cell as it was.", "In our tests the cohesive energies of 22 transition metals missed by 0.4 eV per atom on average, and a compound carries its elements' errors in proportion.", "The states at the Fermi level are averaged over about 0.1 eV.", "The formation energy is relative to fcc Pd (ferromagnetic in r²SCAN, unlike the real metal; the moments lower that metal by about 10 meV per Pd atom), tetragonal In and grey Sn.", "Our list of phases has no other structure of this formula, so none was compared.", "r²SCAN puts grey tin, the reference for Sn, about 0.1 eV per atom too far below white tin, the metal (against the real difference in Mehl et al., arXiv:2010.07168). So a metal's formation energy can be about 0.1 eV too high for each Sn atom, as our fit to measured intermetallics also finds, with a wide scatter. That changes its energy above the hull only where elemental Sn is a competing phase."], "values": {"formation_energy_eV_per_atom": -0.507, "energy_above_hull_meV_per_atom": 49, "cohesive_energy_eV_per_atom": 3.86, "band_gap_eV": 0.0, "states_at_fermi_level_per_eV_per_atom": 0.27, "unenhanced_sommerfeld_coefficient_mJ_per_K2_per_mol_of_atoms": 0.64, "density_g_per_cm3": 10.44, "volume_Å3_per_atom": 17.67, "magnetic_order": "none", "formation_energy_with_spin_orbit_eV_per_atom": -0.502, "band_gap_with_spin_orbit_eV": 0.0, "states_at_fermi_level_with_spin_orbit_per_eV_per_atom": 0.28, "dimensions_of_bonding": 3, "is_polar": false, "nearest_neighbours_Å": {"Pd–In": 2.84, "Pd–Sn": 2.84}, "neighbours": {"Pd": "2 Sn at 2.84 Å, 6 In at 2.84 Å and 6 Pd at 3.28 Å", "In": "8 Pd at 2.84 Å, 4 In at 3.28 Å and 2 Sn at 3.28 Å", "Sn": "8 Pd at 2.84 Å and 6 In at 3.28 Å"}, "lowest_mixture_of_other_formulas": [{"formula": "Pd13In9", "space_group": "P-3m1", "share_of_atoms": 0.393, "formation_energy_eV_per_atom": -0.588, "structure_is_by_analogy": true}, {"formula": "Pd2In3", "space_group": "P-3m1", "share_of_atoms": 0.357, "formation_energy_eV_per_atom": -0.556, "structure_is_from": "the Materials Project"}, {"formula": "PdSn", "space_group": "Pnma", "share_of_atoms": 0.25, "formation_energy_eV_per_atom": -0.503, "structure_is_from": "the Materials Project"}], "energy_above_that_mixture_meV_per_atom": 49}, "structure": {"cell": {"a": 6.564}, "sites": [["Pd", "8c", 0.25, 0.25, 0.25], ["In", "6b", 0, 0.5, 0.5], ["Sn", "2a", 0, 0, 0]], "relaxed_in": "r²SCAN", "before_relaxation": {"source": "a calculated one from the Alexandria database", "space_group": "Im-3m", "cell": {"a": 6.63}, "sites": [["Pd", "8c", 0.25, 0.25, 0.25], ["In", "6b", 0, 0.5, 0.5], ["Sn", "2a", 0, 0, 0]]}}, "notes_on_the_results": {"notes": ["No lower state came from starting with parallel spins."]}, "run_times": {"relaxation_and_ground_state": ["The learned potential PET-MAD, first guess at the structure, which DFT may not use (8 atoms): 13 s on 4 vCPUs (AMD EPYC).", "r²SCAN single point, 5 runs (8 atoms): from 6 s (6×6×6 k-mesh, light settings) to 9 s (9×9×9 k-mesh) on 4 vCPUs (AMD EPYC), summing to 37 s.", "r²SCAN relaxation (8 atoms, 7×7×7 k-mesh, 4 steps): 10 s on 4 vCPUs (AMD EPYC).", "r²SCAN single point with band energies (8 atoms, 7×7×7 k-mesh, bands at 72 k-points): 9 s on 4 vCPUs (AMD EPYC).", "r²SCAN single point with density of states (8 atoms, 5×5×5 k-mesh, 10×10×10 k-mesh for the density of states): 7 s on 4 vCPUs (AMD EPYC).", "r²SCAN+SOC single point with density of states (8 atoms, 5×5×5 k-mesh, 10×10×10 k-mesh for the density of states): 9 s on 16 vCPUs (AMD EPYC).", "Together these used 7.5 vCPU-minutes."]}}